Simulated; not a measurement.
{"formula": "Ti4MnBi2", "space_group": "I4/mcm", "property": "magnetic moments under pressure", "method": {"name": "r²SCAN, from cells of slightly less and more volume with the shape and atoms relaxed, at 0 K", "program": "dft", "known_error": "In our tests of r²SCAN on three strongly magnetic metals, the net moment's fall with pressure was within 12% of the measured one in two of them, but three times too small in YFe₂, and in 29 crystals whose d ln m/d ln V was 1 or more, another meta-GGA found no magnetic order in half, and typically differed by a factor of two in the rest."}, "notes": ["The values leave out spin–orbit coupling.", "The remaining notes are on the crystal's structure and ground state.", "r²SCAN can give a metal moments that are too large, or that the real one lacks, and can choose the wrong order."], "caution": "Some of these results are doubtful; see the notes after them.", "values": {"log_moment_slope_with_log_volume": 1.5, "hydrostatic_bulk_modulus_GPa": 80.6}, "structure": {"cell": {"a": 10.556, "c": 5.031}, "sites": [["Ti", "16k", 0.0821, 0.1966, 0], ["Mn", "4a", 0, 0, 0.25], ["Bi", "8h", 0.1409, 0.6409, 0]], "relaxed_in": "r²SCAN", "starting_structure": "a calculated one from the Materials Project"}, "ground_state": {"method": "r²SCAN", "program": "dft", "energy_above_hull_meV_per_atom": 0, "magnetic_order": "ferrimagnetic"}, "notes_on_the_results": {"notes": ["With 2% less and more volume (steps of 0.02 in ln V), and the shape and atoms relaxed, in the same magnetic order, the pressure changes by +1.68 and −1.54 GPa, which is a bulk modulus of 80.6 GPa. Each 1% of volume changes a by 0.37% and c by 0.26%.", "The integral of the spin density's size, which is 0.89 μB per atom, changes by −3.13% when squeezed and by +2.88% when stretched, so d ln m/d ln V is 1.50. The net moment changes by −0.012 and +0.004 μB per formula unit.", "Its elastic constants didn't settle whether the structure is mechanically stable, and these results are for it with its symmetry kept."]}, "run_times": {"this_property": ["r²SCAN relaxation in a fixed cell, 5 runs (14 atoms, 320 k-points, spin-polarised): from 23 s (1 step) to 51 s (4 steps) on 16 vCPUs (AMD EPYC), summing to 2.9 min."]}}